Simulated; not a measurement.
{"formula": "CrFe4Pd15", "space_group": "P4/mmm", "property": "relaxed structure and formation energy", "method": {"name": "r²SCAN", "program": "dft", "known_error": "On magnetic metals in our tests, it missed measured formation enthalpies by 0.08 eV per atom and volumes by 2% on average. Its competing phases and elements may have used any of our builds. Put on one zero, their energies agreed within 0.13 meV per atom in nine of ten, but about one magnetic run in fifty ended in another state."}, "notes": ["A learned potential took the relaxation's first steps, and DFT finished it. No distortion of lower symmetry was looked for, except any that an order of spins or orbitals brings, so the crystal may be unstable against one.", "The hull is built from a list of measured and predicted phases of these elements, in the same method. Most of those were relaxed by a learned potential and then loosely by DFT, which in a few left the potential's cell as it was.", "In our tests the cohesive energies of 22 transition metals missed by 0.4 eV per atom on average, and a compound carries its elements' errors in proportion.", "The states at the Fermi level are averaged over about 0.1 eV.", "A label such as Fe1 counts that element's sites, in the structure's order.", "Our list of phases has no other structure of this formula, so none was compared.", "r²SCAN puts the magnetic metals Cr, Fe and Co too low in energy beside many of their compounds, so one that has been made can seem unstable, most of all where that element is among its competing phases. In our tests, the formation energies of CoSb, Co₂P, Zr₂Co, HfCo₂, FeGe, FeSi and Cr₃Si lay about 0.1 to 0.2 eV per atom above measured ones, but those of Pt's alloys with Cr or Fe (CrPt₃, FePt, FePt₃ and Fe₃Pt) lay about as far below.", "r²SCAN can give a metal moments that are too large, or that the real one lacks, and can choose the wrong order."], "caution": "Some of these results are doubtful; see the notes after them.", "values": {"formation_energy_eV_per_atom": -0.149, "energy_above_hull_meV_per_atom": 10, "cohesive_energy_eV_per_atom": 4.33, "band_gap_eV": 0.0, "states_at_fermi_level_per_eV_per_atom": 0.65, "unenhanced_sommerfeld_coefficient_mJ_per_K2_per_mol_of_atoms": 1.53, "density_g_per_cm3": 10.74, "volume_Å3_per_atom": 14.47, "magnetic_order": "ferrimagnetic", "kind_of_order_is_decided_in_this_method": false, "net_moment_μB_per_formula_unit": 14.45, "dimensions_of_bonding": 3, "is_polar": false, "nearest_neighbours_Å": {"Fe–Pd": 2.69, "Pd–Pd": 2.71, "Cr–Pd": 2.74}, "neighbours": {"Cr": "12 Pd (4 at 2.74 and 8 at 2.78 Å) [cuboctahedron]", "Fe1 and Fe2": "12 Pd at 2.69 to 2.75 Å [cuboctahedron]", "Pd1": "4 Cr at 2.74 Å and 8 Pd at 2.78 Å [cuboctahedron]", "Pd2, Pd3, Pd4 and Pd6": "8 Pd at 2.71 to 2.74 Å and 4 Fe at 2.72 to 2.75 Å [cuboctahedron]", "Pd5": "2 Fe at 2.69 Å, 8 Pd (2 at 2.71, 4 at 2.74 and 2 at 2.78 Å) and 2 Cr at 2.78 Å [cuboctahedron]"}, "shortest_distances_of_other_pairs_Å": {"Fe–Fe": 3.86, "Cr–Cr": 3.87, "Cr–Fe": 3.87}, "lowest_mixture_of_other_formulas": [{"formula": "Fe2Pd7", "space_group": "Fmmm", "share_of_atoms": 0.6, "formation_energy_eV_per_atom": -0.157, "structure_is_by_analogy": true}, {"formula": "CrPd3", "space_group": "Pm-3m", "share_of_atoms": 0.2, "formation_energy_eV_per_atom": -0.161, "structure_is_from": "the Materials Project"}, {"formula": "FePd2", "space_group": "I4/mmm", "share_of_atoms": 0.2, "formation_energy_eV_per_atom": -0.161, "structure_is_from": "Alexandria"}], "energy_above_that_mixture_meV_per_atom": 10}, "structure": {"cell": {"a": 3.869, "c": 19.335}, "sites": [["Cr", "1a", 0, 0, 0], ["Fe", "2g", 0, 0, 0.2002], ["Fe", "2g", 0, 0, 0.4002], ["Pd", "1c", 0.5, 0.5, 0], ["Pd", "2e", 0, 0.5, 0.5], ["Pd", "2h", 0.5, 0.5, 0.2019], ["Pd", "2h", 0.5, 0.5, 0.4007], ["Pd", "4i", 0, 0.5, 0.1035], ["Pd", "4i", 0, 0.5, 0.3014]], "relaxed_in": "r²SCAN", "before_relaxation": {"source": "a calculated one from the Alexandria database", "space_group": "P4/mmm", "cell": {"a": 3.903, "c": 19.42}, "sites": [["Cr", "1a", 0, 0, 0], ["Fe", "2g", 0, 0, 0.1998], ["Fe", "2g", 0, 0, 0.4], ["Pd", "1c", 0.5, 0.5, 0], ["Pd", "2e", 0, 0.5, 0.5], ["Pd", "2h", 0.5, 0.5, 0.2013], ["Pd", "2h", 0.5, 0.5, 0.4005], ["Pd", "4i", 0, 0.5, 0.1023], ["Pd", "4i", 0, 0.5, 0.301]]}}, "notes_on_the_results": {"notes": ["The formation energy is relative to antiferromagnetic bcc Cr, ferromagnetic bcc Fe and fcc Pd (ferromagnetic in r²SCAN, unlike the real metal; the moments lower that metal by about 10 meV per Pd atom).", "The magnetic order is undecided, since the lowest states are too close to rank with confidence."]}, "run_times": {"relaxation_and_ground_state": ["The learned potential PET-OMat, first guess at the structure, which DFT may not use (20 atoms): 8 s on 4 vCPUs (AMD EPYC).", "r²SCAN single point (20 atoms, 36 k-points, spin-polarised): 41 s on 4 vCPUs (Intel Xeon).", "r²SCAN single point, 37 runs (spin-polarised): from 14 s (20 atoms, 144 k-points, light settings) to 6.6 min (80 atoms, 64 k-points, light settings) on 16 vCPUs, summing to 37 min.", "r²SCAN relaxation, 2 runs (20 atoms, 128 k-points, spin-polarised): 39 s (4 steps) and 83 s (5 steps) on 16 vCPUs.", "r²SCAN single point with band energies (20 atoms, 864 k-points, bands at 111 k-points, spin-polarised): 2.1 min on 16 vCPUs (Intel Xeon).", "Together these used 11 vCPU-hours."]}}